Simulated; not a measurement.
{"formula": "Tl2AgUBr8", "space_group": "P2/m", "property": "refractive index and optical absorption", "method": {"name": "r²SCAN+U by independent particles, moved to HSE06's gap, without excitons, local fields, phonons or spin–orbit coupling", "program": "dft", "known_error": "We have no test on magnets, and in our tests on 54 other crystals with direct gaps over 1.2 eV, it missed the refractive index measured below the gap by 3% on average."}, "notes": ["In a magnet one shift for all transitions is crude, and those within an ion's own shell, which colour many such crystals, are missing. With Tl and uranium, spin–orbit coupling could lower the edge by anything from almost nothing to about 1.2 eV, and no value from this spectrum is corrected for that. If p, d or f levels of Tl and uranium form a band edge, spin–orbit coupling mixes them, which can brighten a weak or forbidden transition, though not one that parity forbids. r²SCAN+U misplaces the f levels of uranium, so the transitions from or to them are unreliable.", "Spin–orbit coupling, which is left out, splits a partly filled f shell, and may change the gap and this spectrum markedly.", "The onsets share the error of HSE06's gap. We have no test on such magnets, and in our tests on four magnetic dioxides of actinides HSE06 missed the measured gap by 0.3 eV on average.", "The remaining notes are on the crystal's structure and ground state.", "The ground state's moments on uranium are the spins alone, without the orbital moments that spin–orbit coupling brings. The real moments on uranium, and their order, may be quite different, or they may vanish.", "In our tests on UO₂, CeO₂ and CeF₃, the gap in r²SCAN+U was about 1 to 3 eV too narrow (against the measured gaps in Chen and Kaltsoyannis, J. Phys. Chem. C 126, 11426, 2022; Lukens et al., Chemical Science, 2023; and Itoh et al., Journal of Luminescence, 2009).", "r²SCAN+U can choose the wrong magnetic order, or give one to a crystal that really has none."], "caution": "The crystal's structure or ground state is in some doubt; see the notes after the results.", "values": {"refractive_index_at_long_wavelengths": 2.02, "electronic_permittivity": 4.07, "refractive_index_at_589_nm": 2.13, "refractive_index_at_589_nm_by_polarisation": {"along b": 2.18, "at 34° from c": 2.06, "at 40° from a": 2.22}, "birefringence_at_long_wavelengths": 0.13, "birefringence_at_589_nm": 0.157, "abbe_number": null, "onset_of_direct_absorption_at_1_per_μm_eV": 1.82, "onset_above_band_gap_eV": 0.1, "onset_of_direct_absorption_at_10_per_μm_eV": 2.08, "direct_absorption_at_589_nm_per_μm": 10, "efficiency_of_an_ideal_solar_cell_0.5_μm_thick_by_direct_absorption_percent": 24.7}, "structure": {"cell": {"a": 6.948, "b": 9.756, "c": 6.919, "beta": 96.4}, "sites": [["Tl", "2i", 0, 0.2279, 0], ["Ag", "1g", 0.5, 0, 0.5], ["U", "1h", 0.5, 0.5, 0.5], ["Br", "2m", 0.2795, 0, 0.1862], ["Br", "2n", 0.2821, 0.5, 0.1514], ["Br", "4o", 0.2748, 0.3002, 0.6243]], "relaxed_in": "r²SCAN+U (U = 1 eV on uranium)", "starting_structure": "a calculated one from the Alexandria database"}, "ground_state": {"method": "r²SCAN+U", "program": "dft", "energy_above_hull_meV_per_atom": 57, "magnetic_order": "antiferromagnetic", "kind_of_order_is_decided_in_this_method": false}, "notes_on_the_results": {"notes": ["Every transition is moved up by 0.81 eV, which makes the least direct gap 1.79 eV, as in HSE06. The band gap in HSE06 is 1.72 eV, and without phonons nothing is absorbed between the two.", "The transition across r²SCAN+U's least direct gap is weak: its Kane energy 2|p|²/m is 0.02 eV, as a mean over polarisations. That is summed over the 2 transitions within about 0.03 eV of the lowest. No transition at that point up to 3.0 eV higher has a mean Kane energy of 1 eV.", "The polarisations' onsets lie close together: their spread, from where one reaches 1 per μm to where all do, is 0.08 eV.", "Up to 9 eV, the mean ε₂, smoothed by 0.1 eV, has 5 peaks, of which the lowest in energy and the most prominent are 1.6 at 2.1 eV, 1.5 at 3.6 eV, 3.1 at 5.3 eV and 5.1 at 6.3 eV.", "Light of 589 nm lies above the direct gap, so the index there is the real part of a complex one, which we haven't tested and which can change fast with the wavelength. The mean index doesn't rise from 656 nm to 486, where it is 2.35 and 2.16, so it has no Abbe number.", "Sunlight (AM1.5G) offers 22.0 mA/cm² above the band gap of 1.72 eV, of which a film 500 nm thick on a mirror, with no reflection at its front, absorbs 19.0 by direct transitions. With only the radiative loss of a perfect absorber with that gap, a film's efficiency would be 24.7%.", "The remaining notes are on the crystal's structure and ground state.", "The magnetic order is undecided, since the lowest states are too close to rank with confidence."]}, "run_times": {"this_property": ["HSE06 single point with band energies, 2 runs (24 atoms, 9 k-points, bands at 5 k-points, spin-polarised): 7.3 to 9.1 min each on 32 vCPUs (Intel Xeon).", "PBEsol+U single point, 2 runs (24 atoms, 3 k-points, spin-polarised): 20 s to 3.5 min each on 4 vCPUs (Intel Xeon).", "PBEsol+U search for the lowest filling of the orbitals (24 atoms, 3 k-points, spin-polarised, light settings): 7.3 min on 4 vCPUs (Intel Xeon).", "r²SCAN+U single point with independent-particle optics, 2 runs (24 atoms, 56 k-points, spin-polarised): 96 s (1 k-point for the optics, 66 empty bands) and 80 min (180 empty bands, k·p interpolation between the k-points) on 16 vCPUs (Intel Xeon).", "Together these used 31 vCPU-hours."]}}